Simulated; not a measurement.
{"formula": "YB3O6", "space_group": "Ibam", "property": "point defect", "of": {"defect": "interstitial O"}, "method": {"name": "HSE06 supercell at one k-point, with the atoms held where r²SCAN left them after a search in PBEsol, and corrected for its size", "program": "VASP 6.6.1, with our DFT code for the band gap and the permittivities, and pydefect 0.10.1 for the correction"}, "notes": ["Charges from 0 to −2 were calculated, in a supercell of 80 atoms whose images lie 9.8 Å apart. There, at one mean-value k-point, away from Γ, VASP relaxed nine defect structures with PBEsol, and then, with r²SCAN, the best at each charge that the defect held. A relaxation stops, often at its first step in the second functional, once it is predicted to gain under 4 meV more in the first or 8 meV in the second, and that gain is counted. One that runs out of steps may have up to 50 meV left. The size correction (after Kumagai and Oba) uses a static permittivity of 7.4 to 8.9 by axis.", "Each charge's spin was chosen at a k-point that splits degenerate levels, and in PBEsol unless another came close there, so a higher one may be the true one. Only its likeliest places were calculated, so a lower one may have been missed. Only the nearest neighbours are listed, so longer bonds may be left out.", "The remaining notes are on the crystal's structure and ground state.", "The gap in r²SCAN is typically 20 to 30% too narrow, by our tests."], "caution": "Some of these results are doubtful; see the notes after them.", "values": {"host_band_gap_eV": 6.93, "stable_charges": [0, -1, -2], "further_charges_may_be_stable": true, "transition_levels": [{"charges": "0/-1", "above_valence_band_eV": 1.68, "below_conduction_band_eV": 5.25}, {"charges": "-1/-2", "above_valence_band_eV": 2.08, "below_conduction_band_eV": 4.85}]}, "structure": {"cell": {"a": 6.062, "b": 8.327, "c": 7.759}, "sites": [["Y", "4a", 0, 0, 0.25], ["B", "4b", 0.5, 0, 0.25], ["B", "8j", 0.1199, 0.3142, 0], ["O", "8j", 0.0664, 0.1588, 0], ["O", "16k", 0.1529, 0.3997, 0.1519]], "relaxed_in": "r²SCAN", "starting_structure": "a calculated one from the Materials Project"}, "ground_state": {"method": "r²SCAN", "program": "our DFT code", "energy_above_hull_meV_per_atom": 0, "magnetic_order": "none"}, "notes_on_the_results": {"notes": ["VASP then ran HSE06 on three of the defect's structures and on the perfect cell, with the atoms held. Those are the states that were stable in r²SCAN or might become so, and the hybrid hasn't tested any other charge. The valence-band top is the perfect cell's highest level, moved by r²SCAN's step from its k-point to the true top, and the gap of 6.9 eV is HSE06's by our DFT code.", "As the Fermi level rises through the gap, the defect's charge goes from 0 to −1, then −2. (0/−1) lies 1.68 eV above the valence-band top and 5.25 eV below the conduction-band bottom. (−1/−2) lies 2.08 eV above the valence-band top and 4.85 eV below the conduction-band bottom. No positive state was found to be stable in the gap.", "Counting from the valence-band top, the study from r²SCAN's energies, in the same gap, has (0/−1) at 1.59 eV; (−1/−2) at 2.20 eV.", "At a charge of −2, it has 2 B at 1.42 to 1.45 Å, and one O atom has moved 0.8 Å away from it. At a charge of −1, with one unpaired electron and 89% of the atoms' spin on two O, it has 2 B at 1.47 Å, and one O atom has moved 0.7 Å away from it. At a charge of 0, it has 2 B at 1.48 to 1.59 Å and 1 O at 1.56 Å.", "At a charge of 0, HSE06 leaves a force of 1.3 eV/Å, net of any in the perfect cell, on an atom, so that state might gain up to some tenths of an eV by relaxing.", "No run was made at a positive charge, since the search stops where PBEsol shows no level of the defect's own for more holes, so such a state isn't ruled out.", "HSE06 often makes so wide a gap too narrow, by a few tenths of an eV or, in the widest, by over 2 eV, so levels may lie further from one edge or both than is given, and one just inside the true gap may be missed.", "Another form of this crystal is 1 meV per atom lower, so this one may be unstable to a distortion that this supercell can't hold.", "The remaining notes are on the crystal's structure and ground state.", "The crystal's relaxation began in space group C2/c with 20 atoms in the primitive cell, and ended within 0.03 Å of the higher symmetry of space group Ibam."], "on_the_method": {"known_error": "This sort of defect wasn't checked systematically, but donors' levels deeper than 0.1 eV were 0.3 eV from measured ones on average, and anion vacancies' 0.5 eV."}}, "run_times": {"this_property": ["Our DFT code, r²SCAN single point (20 atoms, 45 k-points): 13 s on 4 vCPUs (Intel Xeon).", "Our DFT code, r²SCAN single point (20 atoms, 6×6×6 k-mesh): 7 s on 16 vCPUs (AMD EPYC).", "Our DFT code, HSE06 single point with band energies (20 atoms, 3×3×3 k-mesh, bands at 1 k-point): 21 s on 16 vCPUs (AMD EPYC).", "Our DFT code, r²SCAN single point with band energies (20 atoms, 100 k-points, bands at 4 k-points): 10 s on 4 vCPUs (Intel Xeon).", "Our DFT code, r²SCAN DFPT Γ-point phonons, permittivity and Born charges with their ground state (20 atoms, 45 k-points, further k-points of its own for the field's response): 19 s on 16 vCPUs (AMD EPYC).", "pydefect, finite-size charge corrections, 8 runs: 2 to 3 s each on 4 vCPUs, summing to 19 s.", "Its runs, timed or not, include those on the perfect crystal, and the semilocal search for the defect's structures."]}}